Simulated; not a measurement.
{"reaction": "[Mn(H₂O)₆]²⁺ + C₃H₂O₄²⁻ ⇌ [Mn(C₃H₂O₄)(H₂O)₄] + 2 H₂O", "what": "Binding of C₃H₂O₄²⁻, to give Mn(II) with 1 × malonate, at a net charge of 0", "ligand": {"name": "malonate", "as_a_neutral_molecule": "C₃H₄O₄", "SMILES_without_its_movable_protons,_and_with_its_donors_numbered": "[O-:1]C(=[O:2])CC([O-:3])=[O:4]"}, "about": "An equilibrium in water at 25 °C and infinite dilution, of the sort that decides what wet etches, cleans and polishes dissolve and keep in solution. A complex here has one central atom, and is given in its lowest form found, with whatever number of bound waters that has. Ions and ligands are crossed to fill series, so many of these species would really precipitate, polymerise or react further, or form too slowly to be seen, and none of that is considered.", "series": ["Binding of C₃H₂O₄²⁻, to give M(II) with 1 × malonate, at a net charge of 0", "Binding of L, with a charge of −2, to give Mn(II) with 1 × L, at a net charge of 0", "Binding of C₃H₂O₄²⁻, to give Mn(II) with n × malonate, at a net charge of +2 − 2n"], "method": {"solvent": "There are two models of the water, both inside a continuum. The fuller one gives each solute 12 explicit outer waters, beyond any that are bound to its centre. The other has no outer waters. The continuum has no hydrogen bonds, and hydrates small or highly charged ions too weakly, so without outer waters a reaction that neutralises charge is often too favourable by many powers of ten.", "structures": "The learned potential OrbMol-v2, with a cheap continuum and corrections from DFT, searched the number of bound waters, the donors, the protons' places, the shape and the conformation. The lowest forms were then relaxed in B3LYP-D4 by PySCF, in C-PCM water with SMD's radii, with def2-SVP on H to F, def2-TZVP on heavier atoms (less the main groups' f functions), and diffuse functions on N, chalcogens and halogens. They were ranked by their free energy in ωB97M-V, the main method, less 8 kJ/mol for each bound water, which is our estimate of its gain from outer waters. The lowest was given outer waters, as were any close second and any likely form with one or two more bound waters, which may last only among outer ones. The lowest of those was then taken, by that method and the potential's vibrations, or by DFT's own where those were in doubt. It's used in every method. The model with no outer waters uses the form from which that cluster was begun, which needn't be its own lowest. Except under its clusters, a species is described below as it is with no outer waters.", "outer_waters": "The learned potential searched about 250 arrangements of the outer waters on that form, and B3LYP-D4 relaxed the whole of the likeliest cluster in which the solute keeps its protons and ligands. Its vibrations are from one-sided differences of DFT's forces, less the potential's estimate of their anharmonic error. A solute X has the chemical potential of X(H₂O)₁₂, less that of (H₂O)₁₂ at a twelfth of the liquid's concentration. One minimum so stands for the liquid's many arrangements. Bound waters may come off as it relaxes, which leaves more than 12 outer ones, and those further ones are subtracted at water's own chemical potential. The solute's conformation isn't searched again among the waters, so it may keep an inner hydrogen bond that they would really open. A free ligand, or an ion with only water's ligands, usually has the mean of two or three independent searches. Any CCSD(T) value with outer waters is ωB97M-V's, plus what CCSD(T) changes in the reaction without them, in which each proton is for this counted as H₃O⁺ less H₂O. There is none if a species has another form among the waters.", "free_energies": "All methods share the terms for nuclear motion: a rigid rotor with B3LYP-D4's unscaled harmonic vibrations, from differences of its forces, with Grimme's free-rotor entropy for modes under about 100 cm⁻¹. Small imaginary wavenumbers, which waters' nearly free turns often give, count as real. The terms include the spin's multiplicity and the symmetry number, which for a complex and its clusters is that of its donors on the nearest ideal polyhedron, halved if it's chiral and its ligand isn't. A linear complex has the whole molecule's, if that is larger. Other forms, conformers and orbital degeneracy aren't counted. Solutes are at 1 mol/L, and water is the pure liquid.", "energies": "Final energies are single points by PySCF, in the def2-TZVPD basis with density fitting, in SMD's continuum of water at 25 °C, with SMD18's radii for Br and I and at least 2 Å for each metal. Elements past Kr have def2's scalar-relativistic core potentials, and there is no other relativity, no spin–orbit coupling and no counterpoise correction. The second continuum is C-PCM, with 1.2 times the van der Waals radii (1.32 Å for H, and at least 2.4 Å for metals) and no surface tensions. The values in a vacuum are on the same structures. There most ions with two or more negative charges don't bind their last electrons, which only the basis holds in. Open shells are unrestricted. Several fillings of the centre's open shell were tried where its levels lie close.", "water": "With outer waters, a water molecule's chemical potential is the step from (H₂O)₁₂ to (H₂O)₁₃, by the means of about 16 searches of each. Without them, it's that of one molecule in the continuum, at 55.34 mol/L.", "properties": "Charges, spins and Wiberg's bond orders are of ωB97M-V's orbitals in SMD, in intrinsic atomic orbitals that are built on the free atoms' Hartree–Fock orbitals. The frontier levels are that calculation's too, where the lowest empty one is often a diffuse state, and the dipole is about the centre of mass.", "tests": "Of 464 species that were searched again with twice the starts, 13 came out over 14 kJ/mol lower with outer waters, which is 2.5 powers of ten in a constant, and 13 as much higher. The largest fall was 25 kJ/mol. Of 925 searches of outer waters on ions that had several, 1 ended over 25 kJ/mol above their middle one, or the lower of two. Such a stray is left out, but wouldn't be noticed in a complex with a ligand, which nearly always has only one. In 189 reactions with no outer waters, ωB97M-V/def2-QZVPPD was 2.9 kJ/mol from the main method on average (4.2% of their free energies' mean size). In 189 reactions with no outer waters, ωB97M-V by Psi4 was 0.9 kJ/mol from the main method on average (1.3% of their free energies' mean size).", "runs": "The runs below include those on rival forms, whose warnings needn't apply to the forms that are used."}, "results": [{"model": "with 12 outer waters", "equation": "[Mn(H₂O)₆]²⁺ + C₃H₂O₄²⁻ ⇌ [Mn(C₃H₂O₄)(H₂O)₄] + 2 H₂O", "known_error": "Against 553 binding constants that were measured, or follow from measured constants, ωB97M-V's values with 12 outer waters were 2.5 powers of ten off on average (50% of their mean size), with a mean error of +1.8. The other methods' average misses were: PBE0-D3(BJ) 3.3, r²SCAN-D4 2.9, CCSD(T) 2.5 (on 131). Between like-charged cases that differ only in the ion or the ligand, the 2741 changes were off by 67% of their measured mean size, and 92% of the 1754 of a power of ten or more had the right sign. Within one oxidation state, the 2708 changes were off by 67% of their measured mean size, and 92% of the 1736 of a power of ten or more had the right sign. The check of ωB97M-V, whose marks were 2 powers of ten, 50% and 85%, was missed. For the 172 with a ligand that we class, like this one, as binding by two donors, the mean error was +2.3, with a standard deviation of 1.8. For the 77 with this case's charges, the mean error was +2.1, with a standard deviation of 2.1. For the 22 with this ion, the mean error was +1.9, with a standard deviation of 3.3. For the 6 with this ligand, the mean error was +1.2, with a standard deviation of 2.1.", "scatter": "Independent searches of one solute's outer waters scatter by about 6 kJ/mol, which here is a standard deviation of about 1.4 in the value.", "log₁₀ K of binding": {"ωB97M-V": 4.6, "PBE0-D3(BJ)": 6.3, "r²SCAN-D4": 6.0}, "agreement": "The 3 methods agree in sign, and span 1.7, or 37% of ωB97M-V's value. They share the structures and the model of the water, whose errors aren't in that spread."}, {"model": "with no outer waters", "equation": "[Mn(H₂O)₆]²⁺ + C₃H₂O₄²⁻ ⇌ [Mn(C₃H₂O₄)(H₂O)₄] + 2 H₂O", "known_error": "Against 553 binding constants that were measured, or follow from measured constants, ωB97M-V's values with no outer waters were 9.3 powers of ten off on average (185% of their mean size), with a mean error of +9.3. The other methods' average misses were: PBE0-D3(BJ) 10.0, r²SCAN-D4 10.1, LC-ωPBE-D3(BJ) 10.4, CCSD(T) 9.1 (on 188). Between like-charged cases that differ only in the ion or the ligand, the 2741 changes were off by 121% of their measured mean size, and 93% of the 1754 of a power of ten or more had the right sign. Within one oxidation state, the 2708 changes were off by 120% of their measured mean size, and 93% of the 1736 of a power of ten or more had the right sign. The check of ωB97M-V, whose marks were 2 powers of ten, 50% and 85%, was missed. For the 172 with a ligand that we class, like this one, as binding by two donors, the mean error was +9.8, with a standard deviation of 4.6. For the 77 with this case's charges, the mean error was +10.2, with a standard deviation of 3.4. For the 22 with this ion, the mean error was +7.7, with a standard deviation of 5.3. For the 6 with this ligand, the mean error was +11.8, with a standard deviation of 3.9.", "log₁₀ K of binding": {"ωB97M-V": 12.4, "PBE0-D3(BJ)": 12.7, "r²SCAN-D4": 13.0, "LC-ωPBE-D3(BJ)": 12.8}, "agreement": "The 4 methods agree in sign, and span 0.6, or 5% of ωB97M-V's value. They share the structures and the model of the water, whose errors aren't in that spread.", "in_another_continuum": {"ωB97M-V in C-PCM": 18.9}}], "free_energy's_parts_kJ_per_mol": {"ωB97M-V energy in a vacuum": -1523.8, "ωB97M-V SMD solvation": 1457.0, "B3LYP-D4 nuclear motion, with spin and symmetry": -4.0, "total with no outer waters": -70.9, "ωB97M-V change to the model with outer waters": 44.7, "total with 12 outer waters": -26.2}, "species": [{"species": "[Mn(H₂O)₆]²⁺", "spin": "sextet", "spins_tried": ["sextet"], "ωB97M-V_⟨S²⟩": 8.752, "coordination_number": 6, "shape": "octahedral", "bonds_to_the_centre": [{"donor": "H₂O", "B3LYP-D4_lengths_Å": [2.21, 2.212, 2.213, 2.213, 2.215, 2.215], "ωB97M-V_bond_orders": [0.15, 0.15, 0.15, 0.15, 0.15, 0.15]}], "ωB97M-V_charges_e": {"Mn": 1.48, "H₂O, on average": 0.09}, "ωB97M-V_spin_on_the_centre": 4.81, "most_positive_proton": {"on": "O", "ωB97M-V_charge_e": 0.435, "B3LYP-D4_bond_length_Å": 0.971}, "ωB97M-V_levels_eV": {"highest filled": -10.016, "lowest empty": 0.285}, "ωB97M-V_dipole_D": 3.4, "ωB97M-V_SMD_solvation_energy_kJ_per_mol": -900.8, "B3LYP-D4_zero_point_energy_kJ_per_mol": 376.2, "symmetry_number": 24, "searched": {"relaxations by the learned potential": 264, "constitutions ranked by DFT": 10, "forms that DFT began to relax": 6}, "other_forms": [{"form": "[Mn(H₂O)₇]²⁺", "spin": "sextet", "shape": "capped trigonal prismatic", "donors": {"H₂O": 7}, "free_energy_above_it_with_no_outer_waters_kJ_per_mol": {"ωB97M-V": 15.7, "PBE0-D3(BJ)": 20.6, "r²SCAN-D4": 13.2, "LC-ωPBE-D3(BJ)": 22.6}}, {"form": "[Mn(H₂O)₅]²⁺", "spin": "sextet", "shape": "trigonal bipyramidal", "donors": {"H₂O": 5}, "free_energy_above_it_with_no_outer_waters_kJ_per_mol": {"ωB97M-V": 18.7, "PBE0-D3(BJ)": 15.2, "r²SCAN-D4": 19.7, "LC-ωPBE-D3(BJ)": 13.6}}], "forms_compared_with_outer_waters": {"about": "Each is from its own search, and as DFT left it. Their free energies are by ωB97M-V and the learned potential's vibrations, and are unsure by about 10 kJ/mol. ", "forms": [{"form": "[Mn(H₂O)₆]²⁺", "spin": "sextet", "shape": "octahedral", "donors": {"H₂O": 6}, "free_energy_kJ_per_mol": 0}, {"form": "[Mn(H₂O)₇]²⁺", "spin": "sextet", "shape": "capped trigonal prismatic", "donors": {"H₂O": 7}, "free_energy_kJ_per_mol": 14}]}, "its_clusters_with_outer_waters": [{"hydrogen_bonds_given_to_the_outer_waters": 12, "hydrogen_bonds_taken_from_them": 3, "ωB97M-V_charge_on_them_e": 0.6, "B3LYP-D4_bonds_to_the_centre_Å": {"H₂O": [2.188, 2.193, 2.224, 2.242, 2.256, 2.274]}, "ωB97M-V_chemical_potential_less_that_with_no_outer_waters_kJ_per_mol": -12.7}, {"hydrogen_bonds_given_to_the_outer_waters": 12, "hydrogen_bonds_taken_from_them": 4, "ωB97M-V_charge_on_them_e": 0.56, "B3LYP-D4_bonds_to_the_centre_Å": {"H₂O": [2.191, 2.219, 2.229, 2.239, 2.254, 2.256]}, "ωB97M-V_chemical_potential_less_that_with_no_outer_waters_kJ_per_mol": -19.8}]}, {"species": "C₃H₂O₄²⁻", "spin": "singlet", "ωB97M-V_most_negative_donor's_charge_e": -0.79, "ωB97M-V_levels_eV": {"highest filled": -9.178, "lowest empty": 1.145}, "ωB97M-V_dipole_D": 4.65, "ωB97M-V_SMD_solvation_energy_kJ_per_mol": -908.0, "B3LYP-D4_zero_point_energy_kJ_per_mol": 134.9, "symmetry_number": 1, "searched": {"relaxations by the learned potential": 176, "constitutions ranked by DFT": 1, "forms that DFT began to relax": 2}, "its_clusters_with_outer_waters": [{"hydrogen_bonds_given_to_the_outer_waters": 0, "hydrogen_bonds_taken_from_them": 9, "ωB97M-V_charge_on_them_e": -0.65, "ωB97M-V_chemical_potential_less_that_with_no_outer_waters_kJ_per_mol": -29.5}, {"hydrogen_bonds_given_to_the_outer_waters": 0, "hydrogen_bonds_taken_from_them": 9, "ωB97M-V_charge_on_them_e": -0.65, "ωB97M-V_chemical_potential_less_that_with_no_outer_waters_kJ_per_mol": -34.2}, {"hydrogen_bonds_given_to_the_outer_waters": 0, "hydrogen_bonds_taken_from_them": 9, "ωB97M-V_charge_on_them_e": -0.63, "ωB97M-V_chemical_potential_less_that_with_no_outer_waters_kJ_per_mol": -34.3}]}, {"species": "[Mn(C₃H₂O₄)(H₂O)₄]", "spin": "sextet", "spins_tried": ["sextet"], "ωB97M-V_⟨S²⟩": 8.752, "coordination_number": 6, "shape": "octahedral", "opposite_each_other": ["H₂O and H₂O", "H₂O and carboxyl O of C₃H₂O₄", "H₂O and carboxyl O of C₃H₂O₄"], "bonds_to_the_centre": [{"donor": "carboxyl O of C₃H₂O₄", "B3LYP-D4_lengths_Å": [2.112, 2.115], "ωB97M-V_bond_orders": [0.21, 0.2]}, {"donor": "H₂O", "B3LYP-D4_lengths_Å": [2.249, 2.249, 2.261, 2.262], "ωB97M-V_bond_orders": [0.14, 0.14, 0.14, 0.13]}], "ωB97M-V_charges_e": {"Mn": 1.45, "C₃H₂O₄": -1.75, "H₂O, on average": 0.08}, "ωB97M-V_spin_on_the_centre": 4.79, "most_positive_proton": {"on": "O", "ωB97M-V_charge_e": 0.431, "B3LYP-D4_bond_length_Å": 0.971}, "ωB97M-V_levels_eV": {"highest filled": -8.813, "lowest empty": 0.518}, "ωB97M-V_dipole_D": 21.97, "ωB97M-V_SMD_solvation_energy_kJ_per_mol": -290.2, "B3LYP-D4_zero_point_energy_kJ_per_mol": 392.2, "symmetry_number": 2, "searched": {"relaxations by the learned potential": 660, "constitutions ranked by DFT": 84, "forms that DFT began to relax": 12}, "other_forms": [{"form": "[Mn(C₃H₂O₄)(H₂O)₅]", "spin": "sextet", "shape": "octahedral", "donors": {"carboxyl O of C₃H₂O₄": 1, "H₂O": 5}, "free_energy_above_it_with_no_outer_waters_kJ_per_mol": {"ωB97M-V": 21.6, "PBE0-D3(BJ)": 20.5, "r²SCAN-D4": 16.2, "LC-ωPBE-D3(BJ)": 26.1}}, {"form": "[Mn(C₃H₂O₄)(H₂O)₃]", "spin": "sextet", "shape": "trigonal bipyramidal", "donors": {"carboxyl O of C₃H₂O₄": 2, "H₂O": 3}, "free_energy_above_it_with_no_outer_waters_kJ_per_mol": {"ωB97M-V": 8.7, "PBE0-D3(BJ)": 4.2, "r²SCAN-D4": 8.0, "LC-ωPBE-D3(BJ)": 3.0}}], "B3LYP-D4_harmonic_wavenumbers_cm⁻¹": "31 44 50 57 65 72 85 94 95 99 106 118 119 124 149 185 198 219 268 272 290 304 316 335 356 362 401 457 459 464 477 509 576 660 706 823 949 962 977 1159 1285 1345 1423 1433 1569 1575 1576 1586 1587 1605 3063 3158 3755 3756 3758 3760 3832 3833 3834 3835", "B3LYP-D4_atoms_Å": "Mn 0.000 0.000 0.000; O 3.347 -2.479 -0.746; C 2.191 -2.094 -0.476; O 1.766 -0.912 -0.724; C 1.213 -3.094 0.154; C 0.548 -2.639 1.458; O -0.100 -1.535 1.447; O 0.641 -3.371 2.464; H 1.721 -4.050 0.315; H 0.403 -3.250 -0.580; O 0.290 1.647 -1.504; O -1.430 -1.024 -1.421; O 1.049 1.401 1.433; O -1.855 1.055 0.710; H -0.458 2.251 -1.642; H 0.563 1.371 -2.394; H -1.609 -0.546 -2.247; H -1.162 -1.915 -1.696; H 1.301 0.991 2.277; H 1.867 1.796 1.091; H -1.787 1.481 1.579; H -2.667 0.524 0.747", "forms_compared_with_outer_waters": {"about": "Each is from its own search, and as DFT left it. Their free energies are by ωB97M-V and the learned potential's vibrations, and are unsure by about 10 kJ/mol. ", "forms": [{"form": "[Mn(C₃H₂O₄)(H₂O)₄]", "spin": "sextet", "shape": "octahedral", "donors": {"carboxyl O of C₃H₂O₄": 2, "H₂O": 4}, "free_energy_kJ_per_mol": 0}, {"form": "[Mn(C₃H₂O₄)(H₂O)₅]", "spin": "sextet", "shape": "octahedral", "donors": {"carboxyl O of C₃H₂O₄": 1, "H₂O": 5}, "free_energy_kJ_per_mol": 9}]}, "its_clusters_with_outer_waters": [{"hydrogen_bonds_given_to_the_outer_waters": 7, "hydrogen_bonds_taken_from_them": 8, "ωB97M-V_charge_on_them_e": 0.02, "B3LYP-D4_bonds_to_the_centre_Å": {"carboxyl O of C₃H₂O₄": [2.166, 2.199], "H₂O": [2.199, 2.228, 2.248, 2.263]}, "ωB97M-V_chemical_potential_less_that_with_no_outer_waters_kJ_per_mol": -22.3}], "the_first_cluster's_B3LYP-D4_atoms_Å": "Mn 0.000 0.000 0.000; O 3.020 -2.676 -1.202; C 2.105 -2.223 -0.483; O 1.913 -0.975 -0.288; C 1.151 -3.222 0.182; C 0.448 -2.652 1.402; O -0.481 -1.788 1.186; O 0.804 -3.002 2.545; H 1.712 -4.128 0.440; H 0.399 -3.484 -0.580; O 0.770 1.747 -1.187; O -0.761 -0.982 -1.814; O 0.597 1.021 1.888; O -1.979 1.080 0.188; H -0.005 2.250 -1.528; H 1.263 1.460 -2.003; H -0.930 -0.437 -2.623; H -1.559 -1.522 -1.619; H 0.975 0.420 2.586; H 1.263 1.725 1.710; H -1.954 1.707 0.928; H -2.768 0.500 0.376; O -2.608 -2.582 -0.537; H -1.864 -2.499 0.097; H -3.271 -1.966 -0.160; O -1.527 1.585 3.588; H -0.777 1.539 2.951; H -2.117 2.269 3.239; O 2.327 2.819 0.766; H 1.787 2.636 -0.041; H 2.399 3.782 0.844; O 5.651 0.722 -1.842; H 5.647 1.618 -2.211; H 5.089 0.776 -1.024; O -0.868 0.691 -3.961; H 0.110 0.780 -3.922; H -1.203 1.457 -3.449; O 4.050 0.648 0.347; H 3.319 0.045 0.074; H 3.594 1.493 0.542; O -1.686 2.614 -2.083; H -2.024 2.132 -1.294; H -2.100 3.489 -2.072; O 1.398 -0.647 3.848; H 1.117 -1.529 3.506; H 0.811 -0.470 4.599; O 1.904 0.947 -3.496; H 2.350 1.655 -3.984; H 2.590 0.227 -3.384; O -3.948 -0.596 0.900; H -4.847 -0.291 1.093; H -3.511 -0.780 1.778; O 3.820 -0.907 -3.158; H 3.556 -1.534 -2.440; H 4.525 -0.349 -2.752; O -2.373 -1.032 3.036; H -2.123 -0.114 3.289; H -1.629 -1.337 2.462"}], "run_times": ["a search by a learned potential (OrbMol-v2, with a cheap continuum), with single points by B3LYP-D4 in C-PCM water in PySCF, 3 runs (3 to 22 atoms): 18 to 195 s each on 8 vCPUs (AMD EPYC).", "relaxation of the likeliest forms by B3LYP-D4 in C-PCM water, in PySCF, 3 runs (19 to 22 atoms): 229 to 803 s each on 8 vCPUs (AMD EPYC).", "a search by a learned potential (OrbMol-v2, with a cheap continuum), with single points and forces by B3LYP-D4 in C-PCM water in PySCF (22 atoms): 303 s on 8 vCPUs (AMD EPYC).", "relaxation of the likeliest forms by B3LYP-D4 in C-PCM water, in PySCF, 2 runs (3 to 9 atoms): 17 to 71 s each on 4 vCPUs (AMD EPYC).", "vibrations by B3LYP-D4 in C-PCM water, in PySCF, 2 runs (3 to 9 atoms): 5 to 139 s each on 4 vCPUs (AMD EPYC).", "def2-TZVPD single points in PySCF, in four functionals in SMD water, and in ωB97M-V also in C-PCM and a vacuum, 11 runs (3 to 22 atoms): 11 to 1,031 s each on 4 vCPUs (AMD EPYC, Intel Xeon).", "vibrations by B3LYP-D4 in C-PCM water, in PySCF, 7 runs (16 to 25 atoms): 174 to 981 s each on 16 vCPUs (AMD EPYC).", "a search of outer waters by a learned potential (OrbMol-v2, with a cheap continuum), 9 runs (45 to 61 atoms): 606 to 1,579 s each on 32 vCPUs (AMD EPYC, Intel Xeon).", "relaxation with outer waters by B3LYP-D4 in C-PCM water, in PySCF, 7 runs (45 to 58 atoms): 764 to 1,452 s each on 16 vCPUs (AMD EPYC, Intel Xeon).", "def2-TZVPD single points in PySCF, in three functionals in SMD water, 5 runs (45 to 55 atoms): 601 to 1,376 s each on 16 vCPUs (AMD EPYC, Intel Xeon).", "def2-TZVPD single points in PySCF, in three functionals in SMD water, 4 runs (58 to 61 atoms): 956 to 1,314 s each on 32 vCPUs (AMD EPYC, Intel Xeon).", "vibrations with outer waters by B3LYP-D4 in C-PCM water, in PySCF, 13 runs (45 to 58 atoms): 1,426 to 2,717 s each on 32 vCPUs (AMD EPYC, Intel Xeon).", "a search by a learned potential (OrbMol-v2, with a cheap continuum), with single points by B3LYP-D4 in C-PCM water in PySCF (25 atoms): 472 s on 16 vCPUs (AMD EPYC).", "relaxation of the likeliest forms by B3LYP-D4 in C-PCM water, in PySCF, 4 runs (22 to 25 atoms): 198 to 928 s each on 16 vCPUs (AMD EPYC, Intel Xeon).", "a search by a learned potential (OrbMol-v2, with a cheap continuum), with single points and forces by B3LYP-D4 in C-PCM water in PySCF, 2 runs (25 atoms): 789 to 819 s each on 16 vCPUs (AMD EPYC).", "def2-TZVPD single points in PySCF, in four functionals in SMD water, and in ωB97M-V also in C-PCM and a vacuum, 2 runs (25 atoms): 1,028 to 1,056 s each on 8 vCPUs (Intel Xeon).", "relaxation with outer waters by B3LYP-D4 in C-PCM water, in PySCF, 2 runs (58 to 61 atoms): 868 to 887 s each on 32 vCPUs (Intel Xeon)."]}